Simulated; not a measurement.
{"formula": "GeSb4Te7", "space_group": "P-3m1", "property": "Mössbauer parameters", "of": {"nucleus": "121Sb"}, "method": {"name": "r²SCAN+rVV10", "program": "dft", "known_error": "These runs use's own PAW data, which differ from the ground state's."}, "notes": ["The parameters are for atoms at rest. Velocities are for the γ ray of 37.13 keV. The coupling is eQVzz, for the ground level's tabulated quadrupole moment Q of −543 mb (Stone, IAEA, INDC(NDS)-0833, 2021). A site's number counts its element's sites in the structure's order.", "Spin–orbit coupling is left out, which can move the gradients at and beside Sb and Te. In our tests it moved some heavy elements' by next to nothing, and Bi's in Bi₂Se₃ by over half.", "The remaining notes are on the crystal's structure and ground state.", "Without spin–orbit coupling, a narrow gap in r²SCAN+rVV10 of a compound of Sb, Te, Hg or Tl can be too wide as well as too narrow.", "With spin–orbit coupling a gap in r²SCAN+rVV10 is usually too narrow, so it needn't be nearer the real one than the gap without."], "caution": "Some of these results are doubtful; see the notes after them.", "structure": {"cell": {"a": 4.269, "c": 24.073}, "sites": [["Ge", "1a", 0, 0, 0], ["Sb", "2d", "1/3", "2/3", 0.1527], ["Sb", "2d", "1/3", "2/3", 0.4176], ["Te", "1b", 0, 0, 0.5], ["Te", "2c", 0, 0, 0.2233], ["Te", "2d", "1/3", "2/3", 0.6532], ["Te", "2d", "1/3", "2/3", 0.9306]], "relaxed_in": "r²SCAN+rVV10", "starting_structure": "a calculated one from the Materials Project"}, "values": {"sites": {"Sb1": {"isomer_shift_mm_per_s": -6.0, "quadrupole_coupling_mm_per_s": -0.17, "Vzz_1e21_V_per_m2": 0.4, "asymmetry": 0, "Vzz_axis": "along c"}, "Sb2": {"isomer_shift_mm_per_s": -6.09, "quadrupole_coupling_mm_per_s": -0.54, "Vzz_1e21_V_per_m2": 1.23, "asymmetry": 0, "Vzz_axis": "along c"}}, "mean_isomer_shift_mm_per_s": -6.05}, "ground_state": {"method": "r²SCAN+rVV10", "program": "dft", "energy_above_hull_meV_per_atom": 2, "magnetic_order": "none"}, "notes_on_the_results": {"notes": ["At Sb1, a coarser mesh of k-points changes the quadrupole coupling by 0.02 mm/s.", "By Löwdin's projections in the DFT code, Sb1's valence shell holds 1.92 s and 2.77 p electrons, of which the p orbital along the axis of Vzz holds 0.92 electrons, and the two across it 0.93 each on average; Sb2's valence shell holds 1.93 s and 2.76 p electrons, of which the p orbital along the axis of Vzz holds 0.91 electrons, and the two across it 0.93 each on average. These counts move charge from anions to cations, so they compare only between sites with like neighbours, and to about 0.03 electron. In our tests an imbalance of under 0.2 electron followed the gradient poorly. In a few test crystals an s electron was worth about −19 mm/s of shift, and a p electron +1.", "The isomer shift is against InSb, from the density at the nucleus by a straight line that is fitted to the measured shifts of 16 sites. How well it ranks similar crystals hasn't been tested."]}, "run_times": {"this_property": ["r²SCAN+rVV10 single point with electric field gradients (12 atoms, 576 k-points): 51 s on 4 vCPUs (Intel Xeon).", "r²SCAN+rVV10 single point with electric field gradients on a coarser k-mesh as a check (12 atoms, 288 k-points): 41 s on 4 vCPUs (Intel Xeon).", "r²SCAN+rVV10 single point (12 atoms, 144 k-points): 25 s on 4 vCPUs (AMD EPYC).", "Together these used 7.8 vCPU-minutes."]}}